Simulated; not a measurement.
{"formula": "Ag2TaNbO6", "space_group": "P4/mmm", "property": "Bader charges", "method": {"name": "r²SCAN, with Bader's analysis of the density", "program": "our DFT code", "known_error": "In our tests on over 100 crystals, our DFT code's and VASP's mean charges of an element differed by 0.01 e in the median, and by about 0.3 e at most, in perchlorates, where our DFT code's match a calculation with all the electrons."}, "notes": ["A Bader charge is not an oxidation state: in a salt it's usually smaller, and in an alloy it also counts how the atoms share the space.", "Our own script averages the atoms' charges, and gives any maximum of the density on a bond between two like atoms of a non-metal or metalloid to those atoms.", "The values leave out spin–orbit coupling.", "The remaining notes are on the crystal's structure and ground state.", "r²SCAN puts Cu's and Ag's filled d levels too high, so such a compound's gap is typically 0.8 to 1.5 eV too narrow, and can close."], "caution": "The crystal's structure or ground state is in some doubt; see the notes after the results.", "values": {"mean_charges_e": {"Ag": 0.73, "Ta": 3.07, "Nb": 2.93, "O": -1.24}, "mean_basin_volumes_Å3": {"Ag": 17.2, "Ta": 8.8, "Nb": 8.7, "O": 12.0}}, "structure": {"cell": {"a": 3.959, "c": 7.919}, "sites": [["Ag", "2g", 0, 0, 0.2511], ["Ta", "1c", 0.5, 0.5, 0], ["Nb", "1d", 0.5, 0.5, 0.5], ["O", "2e", 0, 0.5, 0.5], ["O", "2f", 0, 0.5, 0], ["O", "2h", 0.5, 0.5, 0.2499]], "relaxed_in": "r²SCAN", "starting_structure": "a calculated one from the Materials Project"}, "ground_state": {"method": "r²SCAN", "program": "our DFT code", "energy_above_hull_meV_per_atom": 31, "magnetic_order": "none"}, "notes_on_the_results": {"notes": ["The remaining notes are on the crystal's structure and ground state.", "Another structure of this formula, one from the Materials Project in space group P2_12_12, lies 21 meV per atom below the crystal."]}, "run_times": {"this_property": ["Our DFT code, r²SCAN single point with Bader charges (10 atoms, 294 k-points): 12 s on 4 vCPUs (AMD EPYC)."]}}